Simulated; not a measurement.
{"material": "amorphous SiO₂/largely crystalline HfO₂ with an oxide layer of 75% Li and 25% Mo", "family": "dipole layers between amorphous silica and largely crystalline hafnia", "design": {"dopant": "Mo", "codopant": "Li", "share": 75}, "added_cations_1e14_per_cm2": {"Li": 5.44, "Mo": 1.81}, "method": "Learned potentials made this structure. NEP89 quenched the two films, and PET-MAD relaxed them, and then, with every mass set to 25 u, melted the middle of the stack at 5000 K, held it at 3200 K for 4.5 ps, cooled it to 1400 K in 9 ps and then to 100 K, and relaxed it. r²SCAN at 500 eV (PAW, Γ point, dipole correction) then relaxed it for up to 12 steps, towards 0.12 eV/Å. Atoms tagged 0 stayed where the potentials put them, and those tagged 2 moved as one body. The undoped stacks' and crystalline oxides' values were calculated beforehand in the DFT code, with the same PAW files. A threshold shift is the vacuum step of a blank, which is the same stack with a layer of HfO₂, less this stack's.", "check_against_measurements": "This method missed its check: for six elements, differences between mean shifts were 0.32 V off, where 0.25 was allowed and predicting no change gives 0.44. That supports a large change's direction, and not its size. The other quantities are unchecked. No measured shift was compared for Li. No measured shift was compared for Mo.", "limits": "There is no silicon channel, gate metal or fixed charge, and the layer was put at the interface by hand. The potentials have no explicit long-range electrostatics. PET-MAD's energies favour large dipoles more than r²SCAN's do, so it probably exaggerates differences between layers. The slab's free faces can set its gap. The melt's height is fixed by an assumed volume for each oxide, which the added thickness mostly repeats.", "note": "This is one small glass. Its step scatters from glass to glass by 0.6 to 1.2 V, depending on the layer, so only the mean of many is a prediction. A state's shares are as the DFT code divides it among the atoms, and another division would give other shares.", "zero_of_the_shifts": "The blank only adds HfO₂ to HfO₂, which should shift nothing, yet its vacuum step lies 0.26 ± 0.05 V from that of the stack with no layer, for an unknown cause. So the zero of these shifts is unsure by about that much, and those from the blank were mostly more negative than the measured ones.", "threshold_shift_of_all_cells_V": {"mean": -0.818, "standard_error": 0.082, "cells": 128, "mean_from_the_stack_with_no_layer": -0.553}, "r2SCAN": {"vacuum_step_hafnia_less_silica_eV": -1.036, "slab_gap_eV": 2.96, "highest_filled_state_shares": {"Si": 0.04, "O": 0.93, "Hf": 0.0, "Mo": 0.0, "Li": 0.03}, "lowest_empty_state_shares": {"Si": 0.0, "O": 0.37, "Hf": 0.08, "Mo": 0.55, "Li": 0.01}, "threshold_shift_V": 0.074, "largest_force_left_eV_per_angstrom": 0.1, "dopants": {"Li": {"effective_coordination_number": 3.41, "oxygen_bond_angstrom": 1.997, "share_of_its_oxygens_on_Si": 0.63, "share_of_its_oxygens_on_Hf": 0.53}, "Mo": {"effective_coordination_number": 4.31, "oxygen_bond_angstrom": 1.814, "share_of_its_oxygens_on_Si": 0.2, "share_of_its_oxygens_on_Hf": 0.5}}, "Si_O_Si_bridges": 42, "oxygens_on_one_Si": 12, "O_O_bonds": 0}, "structure_from_the_learned_potentials": {"cell_angstrom": [10.5, 10.5, 28.0], "elements": "Si O Si O O Si Si O Si O O O O Si O Si O O O O Si O Si O O Si Si Si O O O O Si O O Si O O O Si O O O Si O Si O O O O O O O Si Si O O O O O O O Si Si Si O Si O O Si O O Hf Hf Hf Hf Hf O O O Hf Hf O Hf Hf O O O O O O Hf O O O O O O Hf Hf O Hf O O O O O O Hf O O O Hf O Hf O Hf Hf O O O O O Hf O Hf O O O O O Hf Hf O Hf Hf O O O O O O O O Mo Li O Li O O O O O Li Li O Li Li Mo O O", "tags": "11110010100100000000010111100001010100101010001010110011000111111111001122212222211122112112121211111212111212122212112122121212122112212111212211111111111111111", "positions_angstrom": [[6.956, 4.752, 8.867], [4.404, 2.968, 11.58], [8.655, 1.539, 13.095], [8.046, 8.276, 11.027], [0.617, 8.298, 5.587], [5.634, 7.336, 8.268], [5.068, 4.337, 11.087], [6.863, 6.361, 8.718], [0.079, 8.874, 15.933], [8.092, 10.269, 7.664], [0.619, 5.64, 5.723], [5.048, 7.819, 9.636], [3.835, 1.949, 5.097], [0.667, 4.243, 6.553], [4.625, 6.351, 7.442], [8.202, 0.136, 6.069], [4.425, 3.103, 7.338], [7.179, 9.641, 5.257], [0.771, 4.534, 8.152], [8.822, 2.155, 8.298], [4.677, 1.736, 8.177], [5.552, 4.221, 9.522], [8.435, 2.931, 6.931], [3.177, 9.598, 9.603], [6.387, 4.685, 11.961], [2.802, 6.498, 11.537], [3.299, 1.914, 11.029], [1.352, 7.004, 6.183], [7.817, 1.752, 5.946], [5.42, 7.312, 5.096], [9.778, 3.491, 6.231], [1.75, 2.431, 11.144], [3.579, 0.453, 5.74], [6.569, 4.754, 15.42], [2.006, 3.444, 6.12], [4.278, 8.939, 10.516], [9.753, 10.49, 5.589], [1.272, 7.04, 7.817], [3.508, 7.982, 11.634], [5.799, 8.831, 5.662], [5.7, 9.545, 11.329], [2.869, 7.014, 5.635], [0.483, 4.02, 12.856], [7.788, 0.97, 8.712], [6.238, 1.427, 8.501], [0.658, 9.84, 6.085], [8.075, 4.313, 9.967], [2.009, 0.063, 5.53], [9.858, 6.579, 9.667], [0.725, 9.852, 7.694], [7.862, 0.321, 10.168], [7.968, 0.06, 12.623], [3.978, 0.544, 7.318], [3.627, 3.347, 5.943], [9.197, 7.103, 11.095], [2.162, 2.026, 13.664], [5.976, 8.555, 7.255], [4.214, 4.76, 5.344], [7.401, 4.099, 7.454], [2.076, 6.306, 12.959], [10.259, 7.59, 12.195], [3.655, 1.783, 9.442], [7.908, 4.308, 11.583], [0.774, 5.997, 9.0], [7.347, 9.776, 11.296], [4.009, 5.492, 11.284], [1.014, 2.506, 12.632], [8.822, 5.664, 11.976], [4.566, 9.791, 5.179], [4.319, 6.324, 5.839], [10.262, 1.411, 12.745], [1.823, 6.219, 10.224], [6.889, 4.389, 21.373], [9.476, 2.636, 22.471], [4.226, 9.638, 22.464], [2.696, 4.545, 17.573], [9.478, 9.635, 22.469], [8.33, 0.889, 22.897], [5.48, 6.137, 20.888], [2.758, 6.138, 21.084], [1.642, 4.389, 21.375], [5.54, 6.006, 18.803], [4.59, 1.191, 18.261], [0.323, 2.432, 18.621], [9.476, 6.134, 22.47], [5.52, 4.391, 22.848], [6.424, 7.896, 19.173], [1.36, 6.116, 17.196], [0.27, 7.891, 22.837], [1.39, 7.926, 19.192], [6.841, 0.905, 19.34], [1.643, 7.889, 21.367], [3.444, 0.569, 11.888], [8.328, 4.389, 22.899], [3.49, 9.396, 13.898], [0.269, 4.384, 22.845], [0.59, 7.956, 14.708], [1.444, 0.73, 19.183], [2.69, 7.759, 17.407], [2.843, 0.617, 17.58], [6.787, 4.461, 19.286], [6.892, 7.884, 21.369], [7.04, 10.051, 17.059], [2.755, 2.641, 21.087], [3.596, 6.326, 18.483], [9.746, 2.87, 16.992], [3.735, 4.735, 15.775], [0.231, 2.631, 20.889], [5.957, 2.66, 18.668], [8.01, 6.135, 21.077], [9.26, 7.878, 19.426], [5.477, 2.647, 20.888], [6.893, 0.889, 21.369], [2.755, 9.639, 21.076], [10.397, 9.38, 18.844], [5.519, 0.89, 22.836], [8.393, 0.939, 16.522], [5.8, 9.819, 18.598], [8.329, 7.881, 22.897], [8.861, 5.509, 17.757], [8.005, 2.64, 21.082], [3.079, 7.892, 22.894], [9.563, 0.649, 18.228], [4.226, 2.64, 22.474], [9.814, 8.102, 17.145], [1.64, 0.888, 21.37], [2.019, 2.594, 17.512], [3.079, 0.887, 22.895], [3.871, 9.308, 18.033], [0.228, 9.64, 20.884], [5.52, 7.889, 22.84], [0.113, 5.895, 13.452], [8.443, 4.28, 16.282], [3.079, 4.392, 22.904], [4.228, 6.139, 22.473], [10.417, 6.317, 18.71], [5.478, 9.634, 20.881], [9.688, 10.12, 15.442], [8.229, 2.87, 12.21], [1.085, 4.39, 19.13], [0.235, 6.134, 20.89], [9.506, 5.25, 14.928], [0.269, 0.884, 22.843], [8.002, 9.636, 21.087], [3.569, 0.657, 13.896], [10.269, 9.206, 13.33], [5.188, 1.137, 13.946], [1.703, 8.711, 8.736], [5.959, 6.67, 16.925], [5.289, 6.644, 13.896], [3.129, 0.815, 15.7], [4.482, 4.053, 18.345], [1.349, 9.454, 16.94], [7.996, 7.652, 17.826], [2.526, 7.753, 14.273], [8.333, 1.823, 14.646], [4.852, 8.333, 13.118], [2.25, 0.366, 8.556], [5.132, 5.884, 15.442], [3.649, 7.312, 15.798], [7.186, 2.598, 17.091]]}, "structure_after_r2SCAN": {"cell_angstrom": [10.5, 10.5, 28.0], "elements": "Si O Si O O Si Si O Si O O O O Si O Si O O O O Si O Si O O Si Si Si O O O O Si O O Si O O O Si O O O Si O Si O O O O O O O Si Si O O O O O O O Si Si Si O Si O O Si O O Hf Hf Hf Hf Hf O O O Hf Hf O Hf Hf O O O O O O Hf O O O O O O Hf Hf O Hf O O O O O O Hf O O O Hf O Hf O Hf Hf O O O O O Hf O Hf O O O O O Hf Hf O Hf Hf O O O O O O O O Mo Li O Li O O O O O Li Li O Li Li Mo O O", "tags": "11110010100100000000010111100001010100101010001010110011000111111111001122212222211122112112121211111212111212122212112122121212122112212111212211111111111111111", "positions_angstrom": [[6.985, 4.752, 8.871], [4.437, 2.931, 11.577], [8.748, 1.5, 13.061], [8.094, 8.257, 11.038], [0.617, 8.298, 5.587], [5.634, 7.336, 8.268], [5.124, 4.284, 11.075], [6.863, 6.361, 8.718], [0.226, 8.729, 15.858], [8.092, 10.269, 7.664], [0.619, 5.64, 5.723], [5.062, 7.841, 9.629], [3.835, 1.949, 5.097], [0.667, 4.243, 6.553], [4.625, 6.351, 7.442], [8.202, 0.136, 6.069], [4.425, 3.103, 7.338], [7.179, 9.641, 5.257], [0.771, 4.534, 8.152], [8.822, 2.155, 8.298], [4.677, 1.736, 8.177], [5.608, 4.163, 9.515], [8.435, 2.931, 6.931], [3.166, 9.568, 9.603], [6.447, 4.61, 11.947], [2.867, 6.449, 11.492], [3.344, 1.866, 11.024], [1.352, 7.004, 6.183], [7.817, 1.752, 5.946], [5.42, 7.312, 5.096], [9.778, 3.491, 6.231], [1.798, 2.365, 11.131], [3.579, 0.453, 5.74], [6.679, 4.572, 15.318], [2.006, 3.444, 6.12], [4.286, 8.947, 10.531], [9.753, 10.49, 5.589], [1.272, 7.04, 7.817], [3.549, 7.943, 11.629], [5.799, 8.831, 5.662], [5.746, 9.517, 11.33], [2.869, 7.014, 5.635], [0.561, 3.951, 12.845], [7.788, 0.97, 8.712], [6.238, 1.427, 8.501], [0.658, 9.84, 6.085], [8.126, 4.326, 9.952], [2.009, 0.063, 5.53], [9.893, 6.572, 9.669], [0.725, 9.852, 7.694], [7.878, 0.304, 10.156], [8.023, 0.047, 12.599], [3.978, 0.544, 7.318], [3.627, 3.347, 5.943], [9.243, 7.082, 11.102], [2.261, 1.938, 13.627], [5.976, 8.555, 7.255], [4.214, 4.76, 5.344], [7.401, 4.099, 7.454], [2.158, 6.209, 12.91], [10.33, 7.555, 12.176], [3.671, 1.761, 9.437], [7.976, 4.274, 11.569], [0.796, 5.988, 8.993], [7.385, 9.759, 11.29], [4.085, 5.466, 11.207], [1.091, 2.442, 12.625], [8.877, 5.636, 11.976], [4.566, 9.791, 5.179], [4.319, 6.324, 5.839], [10.346, 1.344, 12.711], [1.868, 6.199, 10.194], [7.035, 4.2, 21.273], [9.622, 2.447, 22.371], [4.372, 9.45, 22.364], [2.844, 4.356, 17.454], [9.624, 9.447, 22.369], [8.475, 0.701, 22.797], [5.626, 5.948, 20.788], [2.904, 5.949, 20.984], [1.788, 4.2, 21.275], [5.681, 5.819, 18.7], [4.726, 0.991, 18.214], [0.469, 2.259, 18.526], [9.621, 5.946, 22.371], [5.666, 4.203, 22.748], [6.574, 7.705, 19.069], [1.513, 5.93, 17.083], [0.416, 7.702, 22.737], [1.534, 7.747, 19.084], [6.991, 0.719, 19.24], [1.788, 7.7, 21.268], [3.53, 0.496, 11.837], [8.474, 4.2, 22.799], [3.668, 9.324, 13.86], [0.415, 4.196, 22.745], [0.727, 7.81, 14.631], [1.586, 0.541, 19.099], [2.84, 7.569, 17.309], [2.992, 0.429, 17.52], [6.929, 4.269, 19.182], [7.037, 7.695, 21.269], [7.202, 9.854, 16.97], [2.901, 2.452, 20.987], [3.737, 6.141, 18.389], [9.878, 2.716, 16.924], [3.844, 4.546, 15.648], [0.377, 2.442, 20.789], [6.091, 2.472, 18.584], [8.156, 5.946, 20.977], [9.414, 7.686, 19.338], [5.623, 2.458, 20.788], [7.039, 0.7, 21.269], [2.901, 9.451, 20.976], [10.54, 9.197, 18.761], [5.664, 0.702, 22.736], [8.531, 0.771, 16.46], [5.946, 9.627, 18.502], [8.475, 7.693, 22.797], [8.99, 5.341, 17.661], [8.151, 2.452, 20.983], [3.225, 7.704, 22.794], [9.72, 0.477, 18.132], [4.372, 2.452, 22.374], [9.967, 7.939, 17.052], [1.786, 0.7, 21.27], [2.161, 2.407, 17.439], [3.225, 0.698, 22.795], [4.03, 9.114, 17.912], [0.374, 9.451, 20.784], [5.666, 7.7, 22.74], [0.196, 5.843, 13.426], [8.561, 4.104, 16.2], [3.224, 4.203, 22.804], [4.374, 5.95, 22.373], [10.567, 6.129, 18.609], [5.624, 9.446, 20.781], [9.832, 9.969, 15.348], [8.329, 2.837, 12.181], [1.229, 4.216, 19.031], [0.381, 5.945, 20.79], [9.593, 5.144, 14.871], [0.415, 0.695, 22.743], [8.148, 9.447, 20.987], [3.696, 0.588, 13.851], [10.378, 9.132, 13.316], [5.295, 1.124, 13.845], [1.653, 8.708, 8.789], [6.067, 6.475, 16.817], [5.414, 6.468, 13.787], [3.285, 0.72, 15.649], [4.628, 3.869, 18.232], [1.504, 9.291, 16.843], [8.143, 7.478, 17.72], [2.662, 7.662, 14.184], [8.471, 1.77, 14.619], [4.999, 8.209, 13.105], [2.277, 0.34, 8.551], [5.245, 5.696, 15.324], [3.783, 7.138, 15.685], [7.317, 2.408, 17.01]]}, "run_times": ["melt and quench of 2 cells with the learned potential PET-MAD, 64 runs (161 atoms): 2,026 to 5,312 s each on 4 vCPUs (AMD EPYC, Intel Xeon).", "r²SCAN relaxation, 128 runs (161 atoms): 101 to 1,311 s each on 16 vCPUs (AMD EPYC, Intel Xeon).", "HSE06 single point, 4 runs (161 atoms): 416 to 1,036 s each on 16 vCPUs (AMD EPYC, Intel Xeon)."]}